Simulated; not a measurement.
{"formula": "C12H23BrO3", "space_group": "P-1", "property": "refractive index and optical absorption", "method": {"name": "r²SCAN+rVV10 by independent particles, moved to HSE06's gap, without excitons, local fields, phonons or spin–orbit coupling", "program": "dft", "known_error": "In our tests on three crystals of molecules or rare-gas atoms the refractive index was 6 to 9% too high, partly because their relaxed cells are denser than the measured ones."}, "notes": ["The onsets rest on HSE06's gap, which is too narrow in such crystals, and leave out excitons, which lower a real edge and so take back much of that error, or reverse it. In our two tests, that gap lay 0.3 and 0.4 eV above the measured edge of absorption.", "Coordinates of k are in the reciprocal axes of the conventional cell.", "The remaining notes are on the crystal's structure and ground state.", "In a crystal of molecules, the gap in r²SCAN+rVV10 was typically 35 to 45% narrower than by G₀W₀ in our tests."], "caution": "Some of these results are doubtful; see the notes after them.", "values": {"refractive_index_at_long_wavelengths": 1.6, "electronic_permittivity": 2.55, "refractive_index_at_589_nm": 1.61, "refractive_index_at_589_nm_by_polarisation": {"nearly perpendicular to the ac plane": 1.58, "at 34° from c": 1.59, "at 28° from a": 1.66}, "birefringence_at_long_wavelengths": 0.066, "birefringence_at_589_nm": 0.072, "abbe_number": 62, "onset_of_direct_absorption_at_1_per_μm_eV": 6.44, "onset_above_band_gap_eV": 0.74, "onset_of_direct_absorption_at_10_per_μm_eV": 6.98, "direct_absorption_at_589_nm_per_μm": 0, "efficiency_of_an_ideal_solar_cell_0.5_μm_thick_by_direct_absorption_percent": 0.0}, "structure": {"cell": {"a": 5.154, "b": 8.152, "c": 16.453, "alpha": 87.32, "beta": 84.3, "gamma": 73.34}, "sites": [["C", "2i", 0.015, 0.4286, 0.3682], ["C", "2i", 0.0462, 0.444, 0.7029], ["C", "2i", 0.0424, 0.7351, 0.0772], ["C", "2i", 0.0481, 0.0545, 0.8023], ["C", "2i", 0.0572, 0.2452, 0.3448], ["C", "2i", 0.0786, 0.4071, 0.8888], ["C", "2i", 0.0949, 0.259, 0.6783], ["C", "2i", 0.102, 0.4486, 0.1602], ["C", "2i", 0.0901, 0.1183, 0.4163], ["C", "2i", 0.1581, 0.8245, 0.1387], ["C", "2i", 0.2344, 0.121, 0.739], ["C", "2i", 0.3703, 0.358, 0.1143], ["H", "2i", -0.0121, 0.3548, 0.1767], ["H", "2i", 0.0826, 0.8431, 0.5376], ["H", "2i", 0.0722, 0.0074, 0.2304], ["H", "2i", 0.1009, 0.7579, 0.3336], ["H", "2i", 0.1248, 0.7549, 0.6847], ["H", "2i", 0.1008, -0.0093, 0.3962], ["H", "2i", 0.1358, 0.4644, 0.9406], ["H", "2i", 0.1429, 0.5334, 0.5817], ["H", "2i", 0.1745, 0.9538, 0.8395], ["H", "2i", 0.2124, 0.6812, 0.0316], ["H", "2i", 0.2197, 0.2426, 0.6197], ["H", "2i", 0.2358, 0.4581, 0.7233], ["H", "2i", 0.2088, 1.0002, 0.0553], ["H", "2i", 0.2299, 0.2087, 0.2985], ["H", "2i", 0.2682, 0.351, 0.8513], ["H", "2i", 0.275, 0.1093, 0.4455], ["H", "2i", 0.2992, 0.7262, 0.1727], ["H", "2i", 0.3359, 0.1251, 0.9383], ["H", "2i", 0.3373, 0.3039, 0.0581], ["H", "2i", 0.3521, 0.0093, 0.7036], ["H", "2i", 0.3859, 0.1624, 0.7683], ["H", "2i", 0.4829, 0.2535, 0.1521], ["H", "2i", 0.4939, 0.4458, 0.0995], ["O", "2i", 0.1532, 0.1417, 0.9666], ["O", "2i", 0.1675, 0.5098, 0.2335], ["O", "2i", 0.3183, 0.9227, 0.0943], ["Br", "2i", 0.3419, 0.4472, 0.4182]], "relaxed_in": "r²SCAN+rVV10", "starting_structure": "a measured one from the Crystallography Open Database"}, "ground_state": {"method": "r²SCAN+rVV10", "program": "dft", "energy_above_hull_meV_per_atom": 125, "magnetic_order": "none"}, "notes_on_the_results": {"notes": ["Every transition is moved up by 1.13 eV, which makes the least direct gap 5.71 eV, as in HSE06. That is also its band gap, to within 0.02 eV.", "The transition across r²SCAN+rVV10's least direct gap, at a point near k = (0.5, 0.27, 0.23), is weak: its Kane energy 2|p|²/m is 0.05 eV, as a mean over polarisations. The first transition at that point whose mean Kane energy is 1 eV or more lies 1.27 eV higher.", "Direct absorption that is under 1 per μm, but can still matter in a thick piece, begins at the least direct gap of 5.71 eV.", "Some polarisation reaches 1 per μm at 5.71 eV, but from 5.79 to 6.07 eV none does, and only at 7.14 eV do they all. The first polarisation lies at 23° from c and the last at 40° from c, 21° apart. In between, the strongest absorption falls back to 0.41 per μm, at 5.92 eV.", "Up to 13 eV, the mean ε₂, smoothed by 0.1 eV, has a peak of 0.59 at 7.1 eV.", "A weaker band lies below the main absorption, and the onset at 1 per μm may be either's."]}, "run_times": {"this_property": ["HSE06 single point with band energies (78 atoms, 12 k-points, bands at 7 k-points): 37 s on 32 vCPUs (Intel Xeon).", "r²SCAN+rVV10 single point with independent-particle optics (78 atoms, 30 k-points, 267 bands, k·p interpolation between the k-points): 50 s on 16 vCPUs (AMD EPYC).", "r²SCAN+rVV10 single point with independent-particle optics (78 atoms, 30 k-points, 1 k-point for the optics, 119 empty bands): 31 s on 16 vCPUs (AMD EPYC).", "Together these used 41 vCPU-minutes."]}}